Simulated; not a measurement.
{"formula": "Li2SO4", "space_group": "Cmcm", "property": "refractive index and optical absorption", "method": {"name": "r²SCAN by independent particles, moved to HSE06's gap, without excitons, local fields, phonons or spin–orbit coupling", "program": "dft", "known_error": "In our tests on 54 crystals with direct gaps over 1.2 eV, it missed the refractive index measured below the gap by 3% on average, while Abbe numbers were about a quarter too high, and absorption near the edge was often only half the measured."}, "notes": ["The onsets share the error of HSE06's gap. In our tests on 19 crystals other than halides to which it gave over 6 eV, HSE06 missed the measured gap, mostly an edge of absorption, by 0.65 eV on average, and was usually too narrow.", "The remaining notes are on the crystal's structure and ground state.", "A real form can lie above another if it is made at high pressure or temperature. DFT can also misrank two forms, as r²SCAN puts rutile above anatase, and hcp Co above bcc.", "The gap in r²SCAN is typically 20 to 30% too narrow, by our tests."], "structure": {"cell": {"a": 5.483, "b": 8.121, "c": 6.1}, "sites": [["Li", "4a", 0, 0, 0], ["Li", "4c", 0, 0.3271, 0.25], ["S", "4c", 0, 0.6467, 0.25], ["O", "8f", 0, 0.2484, 0.5535], ["O", "8g", 0.2181, 0.5369, 0.25]], "relaxed_in": "r²SCAN", "starting_structure": "a calculated one from the Materials Project"}, "values": {"refractive_index_at_long_wavelengths": 1.6, "electronic_permittivity": 2.56, "refractive_index_at_589_nm": 1.61, "refractive_index_at_589_nm_by_polarisation": {"along a": 1.61, "along b": 1.62, "along c": 1.61}, "birefringence_at_long_wavelengths": 0.013, "birefringence_at_589_nm": 0.014, "abbe_number": 89, "onset_of_direct_absorption_at_1_per_μm_eV": 9.36, "onset_above_band_gap_eV": 1.05, "onset_of_direct_absorption_at_10_per_μm_eV": 10.1, "direct_absorption_at_589_nm_per_μm": 0, "efficiency_of_an_ideal_solar_cell_0.5_μm_thick_by_direct_absorption_percent": 0.0}, "measured": ["Measured on Li2SO4 (monoclinic, P21/c): refractive index 1.465 (at 589 nm, 298 K).", "Measured on Li2SO4 (phase not stated): refractive index 1.465 (single value listed).", "Measured on Li2SO4 (P21/c): refractive index 1.465 (at 589 nm, sodium D line).", "Measured on Li2SO4 (P21/c): size of the birefringence 0.01 (at 589 nm)."], "ground_state": {"method": "r²SCAN", "program": "dft", "energy_above_hull_meV_per_atom": 35, "magnetic_order": "none"}, "notes_on_the_results": {"notes": ["Every transition is moved up by 1.20 eV, which makes the least direct gap 8.63 eV, as in HSE06. The band gap in HSE06 is 8.31 eV, and without phonons nothing is absorbed between the two.", "The transition across r²SCAN's least direct gap, at Γ, is forbidden or nearly so: its Kane energy 2|p|²/m is under 0.01 eV. The first transition at that point whose mean Kane energy is 1 eV or more lies 1.41 eV higher.", "Direct absorption that is under 1 per μm, but can still matter in a thick piece, begins at the least direct gap of 8.63 eV.", "Some polarisation reaches 1 per μm at 8.95 eV, and at 9.62 eV all of them do, a spread of 0.67 eV. By axis, it is first reached at 8.95 eV along a, 9.62 eV along b and 9.51 eV along c.", "Up to 16 eV, the mean ε₂, smoothed by 0.1 eV, has peaks of 5.1 at 11.6 eV and 3.1 at 14.2 eV.", "The remaining notes are on the crystal's structure and ground state.", "The crystal lies 35 meV per atom above another structure of this formula, a measured one (COD 2106816) in space group P2_1/c."]}, "run_times": {"this_property": ["HSE06 single point with band energies (14 atoms, 45 k-points, bands at 4 k-points): 9 s on 16 vCPUs (AMD EPYC).", "r²SCAN single point with independent-particle optics (14 atoms, 128 k-points, 64-point k-mesh for the optics, 74 bands, k·p interpolation between the k-points): 32 s on 4 vCPUs (AMD EPYC).", "r²SCAN single point with independent-particle optics (14 atoms, 128 k-points, 1 k-point for the optics, 27 empty bands): 10 s on 4 vCPUs (AMD EPYC).", "Together these used 5.2 vCPU-minutes."]}}